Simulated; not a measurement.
{"formula": "Sr3ScTi2O9", "space_group": "P-3m1", "property": "orbital make-up of the electronic states", "method": {"name": "r²SCAN, with Löwdin's projections of the states", "program": "our DFT code", "known_error": "In our tests on 61 crystals, our DFT code and VASP agreed within 0.05 eV on a centre and 1 point on a share nine times in ten, but another choice of orbitals often changes a share by 10 to 60% of itself, and typically moves a centre by 0.1 eV, or by 0.3 for an early metal's d and 0.7 for a metal's p."}, "notes": ["Our DFT code projects the states on free atoms' orbitals, made orthogonal by Löwdin's method, and our own script averages over energy, so counts and shares are approximate.", "A shell's centre is the mean energy of the middle 80% of its filled states, over all its element's atoms, and its marks are the means around their 10% and 90% points. Its count includes its share of the bonds, so a formally empty shell has one too.", "What a shell has below the lowest energy that is counted, as in the 2s bands of N, O and F, is left out, so its count can be short.", "Energies are from the Fermi level, and states are counted down to −12 eV. A shell may have gaps between its marks, so its centre is a mean and needn't be a level. Weight in a distant band can pull a mark far out, and the centre too.", "Densities of states are of both spins, and are converged to about 5%, except beside narrow peaks and in dips. Those at the Fermi level are averaged over about 0.1 eV, so beside a steep edge they take in its tail.", "The rest of the states lies in shells that aren't named, such as most elements' outer s, or in no orbital, as between the atoms. Most metals' empty p shells aren't projected on, so their neighbours' counts and shares take in part of that weight.", "The empty d shell of Sr is projected on for the shares, and not for the counts.", "The d shells of Sr and Sc are wide enough to take in part of the neighbours' states, so their weight in the filled states and at the Fermi level can be too high.", "The remaining notes are on the crystal's structure and ground state.", "r²SCAN can give a metal moments that are too large, or that the real one lacks, and can choose the wrong order."], "caution": "The crystal's structure or ground state is in some doubt; see the notes after the results.", "structure": {"cell": {"a": 5.615, "c": 6.89}, "sites": [["Sr", "1a", 0, 0, 0], ["Sr", "2d", "1/3", "2/3", 0.3293], ["Sc", "1b", 0, 0, 0.5], ["Ti", "2d", "1/3", "2/3", 0.8314], ["O", "3e", 0.5, 0, 0], ["O", "6i", 0.1716, 0.8284, 0.6752]], "relaxed_in": "r²SCAN", "starting_structure": "a calculated one from the Alexandria database"}, "values": {"filled_shells": {"Sc 3d": {"electrons_per_atom": 1.3, "centre_eV": -2.62, "lower_mark_eV": -3.7, "upper_mark_eV": -1.1}, "Ti 3d": {"electrons_per_atom": 2.0, "centre_eV": -3.11, "lower_mark_eV": -3.8, "upper_mark_eV": -1.7}, "O 2p": {"electrons_per_atom": 5.0, "centre_eV": -1.99, "lower_mark_eV": -3.6, "upper_mark_eV": -0.5}}, "states_at_the_fermi_level_per_eV_per_atom": 0.28, "mean_states_per_eV_per_atom_in_ranges_from_the_fermi_level": {"−1.5 to 0 eV": 0.87, "−0.3 to 0 eV": 0.5, "0 to 0.3 eV": 0.22, "0 to 1.5 eV": 0.045}, "shares_at_the_fermi_level_percent": {"O 2p": 97, "Sr 4d": 2, "the rest": 1}, "states_at_the_fermi_level_per_eV_per_atom_of_its_element": {"Sr 4d": 0.028, "Sc 3d": 0.004, "Ti 3d": 0.004, "O 2p": 0.46}}, "ground_state": {"method": "r²SCAN", "program": "our DFT code", "energy_above_hull_meV_per_atom": 38, "magnetic_order": "ferromagnetic", "kind_of_order_is_decided_in_this_method": false}, "notes_on_the_results": {"notes": ["Within 1.5 eV of the Fermi level the density of states, per eV and atom and averaged over about 0.1 eV, is highest (1.23) at −0.75 eV. It stays above half of that from −1.63 to −0.23 eV, which reaches beyond those 1.5 eV. Within 1.5 eV of the Fermi level it is lowest (0.000) at the upper end of that range.", "The remaining notes are on the crystal's structure and ground state.", "The magnetic order is undecided, since the lowest states are too close to rank with confidence.", "The ground state's Fermi level lies about 0.3 eV below a gap of about 2.8 eV, with 1 hole between them for every 15 atoms. The crystal's carriers and moments are those of holes in its anions' p bands. A functional without exact exchange spreads such holes too far, and so can a hybrid on the same symmetric structure. A real crystal would probably trap them, on single anions or in bonds between two, and not be a magnetic metal."]}, "run_times": {"this_property": ["Our DFT code, r²SCAN single point with density of states, 2 runs (15 atoms, 245 k-points, 1,960-point k-mesh for the density of states, spin-polarised): 47 to 48 s each on 16 vCPUs (AMD EPYC).", "Of these, the runs added for the analysis of the shells (methods run: r²SCAN) used 13 vCPU-minutes.", "Of these, the runs added for the analysis of the Fermi level (methods run: r²SCAN) used 13 vCPU-minutes.", "A calculation may also rest on runs that weren't added for it."]}}